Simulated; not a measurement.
{"formula": "EuIrGe3", "space_group": "I4mm", "property": "relaxed structure and ground state", "method": {"name": "r²SCAN", "program": "dft", "spin_orbit_shift_from": {"band gap": "r²SCAN+SOC", "formation energy": "r²SCAN+SOC"}, "in_general": "The crystal is relaxed with density functional theory in a plane-wave PAW code, using r²SCAN, a meta-GGA functional, with spin. DFT starts from a learned potential's guess (PET-MAD or PET-OMat) where that lies near the starting structure, and from the starting structure too where the guess goes far. A few collinear magnetic orders are tried wherever a moment survives, and the relaxation keeps the starting symmetry unless such an order lowers it. All this is at 0 K, for perfectly ordered crystals, without zero-point energy, spin–orbit coupling, a Hubbard U or long-range dispersion forces.", "caveats": ["r²SCAN puts Eu's filled 4f levels too high, which narrows the gap of a compound of divalent Eu or closes it, and its volume can be 5% too small. It also binds trivalent Eu too weakly, by about 0.6 eV for each Eu atom beyond its usual error, in our test against measurement."]}, "notes": ["r²SCAN puts Eu's filled 4f levels too high, which narrows the gap of a compound of divalent Eu or closes it, and its volume can be 5% too small. It also binds trivalent Eu too weakly, by about 0.6 eV for each Eu atom beyond its usual error, in our test against measurement."], "values": {"volume_Å3_per_atom": 19.7, "density_g_per_cm3": 9.48, "formation_energy_eV_per_atom": -0.64, "cohesive_energy_eV_per_atom": 4.83, "band_gap_eV": 0.0, "formation_energy_with_spin_orbit_eV_per_atom": -0.637, "band_gap_with_spin_orbit_eV": 0.0, "magnetic_order": "antiferromagnetic", "net_spin_moment_μB_per_formula_unit": 0.0, "largest_atomic_spin_moment_μB": 6.75}, "structure": {"cell": {"a": 4.426, "c": 10.055}, "sites": [["Eu", "2a", 0, 0, 0], ["Ir", "2a", 0, 0, 0.346], ["Ge", "2a", 0, 0, 0.5831], ["Ge", "4b", 0, 0.5, 0.2414]], "relaxed_in": "r²SCAN", "starting_structure": "a calculated one from the Materials Project", "before_relaxation": {"space_group": "I4mm", "cell": {"a": 4.472, "c": 10.135}, "sites": [["Eu", "2a", 0, 0, 0], ["Ir", "2a", 0, 0, 0.3474], ["Ge", "2a", 0, 0, 0.584], ["Ge", "4b", 0, 0.5, 0.2447]]}}, "notes_on_the_results": {"notes": ["Relaxed EuIrGe₃: space group I4mm, 5 atoms in the primitive cell, 19.70 Å³ per atom, 9.48 g/cm³", "Neighbours: Eu has 12 Ge (4 at 3.24, 4 at 3.29 and 4 at 3.41 Å) and 5 Ir (1 at 3.48 and 4 at 3.49 Å). Ir has 5 Ge (1 at 2.38 and 4 at 2.45 Å) and 5 Eu (1 at 3.48 and 4 at 3.49 Å). Ge1 has 1 Ir at 2.38 Å, 4 Ge at 2.73 Å and 4 Eu at 3.24 Å. Ge2 has 2 Ir at 2.45 Å (129° apart), 2 Ge at 2.73 Å and 4 Eu (2 at 3.29 and 2 at 3.41 Å) [4 more Ge at 3.13 Å].", "Formation energy: −0.640 eV per atom, from distorted bcc Eu (space group Cmme, antiferromagnetic in r²SCAN), fcc Ir (space group Fm-3m) and Ge (space group Fd-3m).", "Magnetism: antiferromagnetic, with no net moment. Spins are opposed in half of the Eu–Eu pairs at 4.43 Å and in half at 5.92 Å. The spins form alternating (101) layers, 4.1 Å apart. The moments within atomic spheres, whose radii are about 0.4 of each atom's shortest bond and so grow with it, are Eu ±6.75 μB.", "This is the lowest state found from four collinear starts. On the structure relaxed from parallel spins, rougher runs with fewer k-points give the states these energies in meV per Eu, by the share of Eu–Eu pairs that are opposed: this order (half at 4.43 Å and half at 5.92 Å), −7.6; all at 4.43 Å and half at 5.92 Å, −7.2; none at 4.43 Å and all at 5.92 Å, −6.5; parallel, 0. With the full k-points, and relaxed only where that promised a gain, this state lies 8.2 meV per Eu below parallel spins. Relaxing this order promised next to no gain, so its structure is the one to which the parallel start relaxed.", "Band gap (r²SCAN): none, so it is a metal. The density of states at the Fermi level, averaged over about 0.1 eV, is 0.46 per eV per atom.", "In r²SCAN it is a metal with spin–orbit coupling and without it. The coupling raises the density of states at the Fermi level by 0.12 per eV per atom, to 0.58.", "Spin moments in μB with the coupling (and without it, on the same k-mesh), given without their signs, and started from the ground state's own along c: Eu 6.71 (6.75). Orbital moments aren't counted.", "In r²SCAN the coupling raises the formation energy by 0.003 eV per atom, to −0.637."]}, "run_times": {"this_calculation": ["r²SCAN single point, 9 runs (spin-polarised): from 8 s (5 atoms, 5×5×5 k-mesh) to 43 s (10 atoms, 216 k-points, light settings) on 4 vCPUs, summing to 3.2 min.", "r²SCAN single point, 2 runs (10 atoms, spin-polarised): 32 s (512 k-points) and 35 s (256 k-points, light settings) on 16 vCPUs.", "r²SCAN relaxation (5 atoms, 400 k-points, spin-polarised, 6 steps): 29 s on 4 vCPUs (AMD EPYC).", "r²SCAN single point with band energies (10 atoms, 512 k-points, bands at 314 k-points, spin-polarised): 67 s on 16 vCPUs (AMD EPYC).", "r²SCAN single point with density of states (10 atoms, 98 k-points, 784-point k-mesh for the density of states, spin-polarised): 35 s on 16 vCPUs (AMD EPYC).", "r²SCAN+SOC single point with density of states (10 atoms, 98 k-points, 784-point k-mesh for the density of states): 4.1 min on 16 vCPUs (AMD EPYC).", "Together these used 2.1 vCPU-hours."]}}